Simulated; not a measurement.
{"formula": "LaNiCuSi2", "space_group": "P4/nmm", "property": "surface energy and work function", "of": {"face": "(1 0 0)", "termination": "LaNiCuSi2, with LaNiCuSi2 at 2.06 Å beneath it as cut"}, "method": {"name": "r²SCAN on a slab", "program": "dft", "known_error": "In our r²SCAN tests, work functions were 0.2 eV too low on average and up to 0.7 (37 faces of 16 crystals), and five elements' mean surface energies within 21% of measurement; compounds' are untested."}, "notes": ["The slab has no spin, so any moment that Ni would take up at the face is left out.", "The surface stress is rough: in our test on one face of a metal, it went from 0.8 to 1.9 N/m with the mesh and the thickness.", "The cut breaks 14.9 La–Si (3.13 to 3.17 Å), 10.0 La–Ni (3.17 Å), 5.0 Cu–Cu (2.91 Å), 5.0 Cu–Si (2.45 Å), 5.0 La–Cu (3.22 Å) and 5.0 Ni–Si (2.35 Å) bonds per nm², for the two new faces together.", "The slab is bare and stoichiometric. A learned potential (PET-OMat) chose its cut and starting positions, from which r²SCAN relaxed it. A reconstruction may have been missed, and no other thickness was tried."], "caution": "The crystal's structure or ground state is in some doubt; see the notes after the results.", "values": {"surface_energy_J_per_m2": 1.53, "work_function_eV": 3.84, "tensile_surface_stress_averaged_over_directions_N_per_m": 2.2, "outer_atoms_move_out_from_slab_middle_A": {"La": 0.03, "Ni": -0.05, "Cu": -0.24, "Si": -0.01}}, "structure": {"origin_choice": 2, "cell": {"a": 4.112, "c": 9.76}, "sites": [["La", "2c", 0.25, 0.25, 0.2533], ["Ni", "2c", 0.25, 0.25, 0.617], ["Cu", "2a", 0.75, 0.25, 0], ["Si", "2b", 0.75, 0.25, 0.5], ["Si", "2c", 0.25, 0.25, 0.8641]], "relaxed_in": "r²SCAN", "starting_structure": "a guess, made by putting other elements into another crystal's structure, and relaxing or resizing it with learned potentials", "slab": {"atoms": 30, "thickness_A": 12.3, "surface_cell": {"a": 4.11, "b": 9.76, "gamma": 90.0}}}, "ground_state": {"method": "r²SCAN", "program": "dft", "energy_above_hull_meV_per_atom": 0, "magnetic_order": "none"}, "notes_on_the_results": {"notes": ["The remaining notes are on the crystal's structure and ground state.", "Learned potentials relaxed some other structures of this formula and put them higher, and DFT didn't calculate them, so one may still be lower."]}, "run_times": {"this_property": ["The learned potential PET-OMat, first guess at the structure, which DFT may not use (10 atoms): 11 s on 4 vCPUs (AMD EPYC).", "The learned potential PET-OMat, screening and relaxations of candidate slabs, 3 runs (at most 112 atoms): from 24 s (1 face) to 4.3 min (13 faces) on 16 vCPUs (AMD EPYC), summing to 5.6 min.", "r²SCAN relaxation in a fixed cell, 4 runs (cell with vacuum): from 14 s (20 atoms, 81 k-points, 5 steps) to 80 s (50 atoms, 28 k-points, 6 steps) on 16 vCPUs, summing to 3.0 min.", "r²SCAN single point, 8 runs: from 7 s (10 atoms, 1,372 k-points) to 96 s (40 atoms, 100 k-points, cell with vacuum) on 16 vCPUs, summing to 4.8 min.", "Together these used 3.6 vCPU-hours.", "These runs were for 4 cuts of its faces together."]}}